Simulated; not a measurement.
{"formula": "NaTiIO6", "space_group": "P-31c", "property": "refractive index and optical absorption", "method": {"name": "r²SCAN by independent particles, moved to HSE06's gap, without excitons, local fields, phonons or spin–orbit coupling", "program": "dft", "known_error": "In our tests on 54 crystals with direct gaps over 1.2 eV, it missed the refractive index measured below the gap by 3% on average, while Abbe numbers were about a quarter too high, and absorption near the edge was often only half the measured."}, "notes": ["If p, d or f levels of I form a band edge, spin–orbit coupling mixes them, which can brighten a weak or forbidden transition, though not one that parity forbids.", "The onsets share the error of HSE06's gap. In our tests on 25 oxides of early transition metals to which it gave 2 to 4 eV, HSE06 missed the measured gap, mostly an edge of absorption, by 0.4 eV on average, and was usually too wide.", "The remaining notes are on the crystal's structure and ground state.", "The gap in r²SCAN is typically 20 to 30% too narrow, by our tests."], "structure": {"cell": {"a": 5.141, "c": 10.165}, "sites": [["Na", "2b", 0, 0, 0], ["Ti", "2c", "1/3", "2/3", 0.25], ["I", "2d", "2/3", "1/3", 0.25], ["O", "12i", 0.0127, 0.3846, 0.646]], "relaxed_in": "r²SCAN", "starting_structure": "a calculated one from the Alexandria database"}, "values": {"refractive_index_at_long_wavelengths": 1.92, "electronic_permittivity": 3.68, "refractive_index_at_589_nm": 1.97, "refractive_index_at_589_nm_by_polarisation": {"across c": 2.03, "along c": 1.83}, "birefringence_at_long_wavelengths": 0.175, "birefringence_at_589_nm": 0.196, "abbe_number": 27, "onset_of_direct_absorption_at_1_per_μm_eV": 4.32, "onset_above_band_gap_eV": 0.45, "onset_of_direct_absorption_at_10_per_μm_eV": 4.89, "direct_absorption_at_589_nm_per_μm": 0, "efficiency_of_an_ideal_solar_cell_0.5_μm_thick_by_direct_absorption_percent": 0.0}, "ground_state": {"method": "r²SCAN", "program": "dft", "energy_above_hull_meV_per_atom": 23, "magnetic_order": "none"}, "notes_on_the_results": {"notes": ["Every transition is moved up by 1.23 eV, which makes the least direct gap 4.04 eV, as in HSE06. The band gap in HSE06 is 3.87 eV, and without phonons nothing is absorbed between the two.", "The transition across r²SCAN's least direct gap, at Γ, is forbidden or nearly so: its Kane energy 2|p|²/m is under 0.01 eV. The first transition at that point whose mean Kane energy is 1 eV or more lies 1.00 eV higher.", "The polarisations' onsets lie close together: their spread, from where one reaches 1 per μm to where all do, is 0.05 eV.", "Up to 11 eV, the mean ε₂, smoothed by 0.1 eV, has peaks of 3.5 at 5.1 eV, 3.6 at 7.5 eV, 4.3 at 8.4 eV and 5.7 at 10.1 eV."]}, "run_times": {"this_property": ["HSE06 single point with band energies (18 atoms, 48 k-points, bands at 3 k-points): 44 s on 16 vCPUs (Intel Xeon).", "r²SCAN single point with independent-particle optics (18 atoms, 75 k-points, 136 bands, k·p interpolation between the k-points): 60 s on 4 vCPUs (Intel Xeon).", "r²SCAN single point with independent-particle optics (18 atoms, 75 k-points, 1 k-point for the optics, 38 empty bands): 22 s on 4 vCPUs (Intel Xeon).", "Together these used 17 vCPU-minutes."]}}